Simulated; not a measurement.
{"material": "amorphous SiO₂/largely crystalline HfO₂ with an oxide layer of 75% Sr and 25% Pr", "family": "dipole layers between amorphous silica and largely crystalline hafnia", "design": {"dopant": "Sr", "codopant": "Pr", "share": 25}, "added_cations_1e14_per_cm2": {"Pr": 1.81, "Sr": 5.44}, "method": "Learned potentials made this structure. NEP89 quenched the two films, and PET-MAD relaxed them, and then, with every mass set to 25 u, melted the middle of the stack at 5000 K, held it at 3200 K for 4.5 ps, cooled it to 1400 K in 9 ps and then to 100 K, and relaxed it. r²SCAN in our DFT code at 500 eV (PAW, Γ point, dipole correction) then relaxed it for up to 12 steps, towards 0.12 eV/Å. Atoms tagged 0 stayed where the potentials put them, and those tagged 2 moved as one body. The undoped stacks' and crystalline oxides' values were calculated beforehand in our DFT code, with the same PAW files. A threshold shift is the vacuum step of a blank, which is the same stack with a layer of HfO₂, less this stack's. The learned potential is poor for open 4f shells, so it melted La in place of Pr, and only the DFT relaxation tells the two apart. There Pr is trivalent, with its 4f electrons held in the core, so their levels are left out of the gap.", "check_against_measurements": "This method missed its check: for six elements, differences between mean shifts were 0.32 V off, where 0.25 was allowed and predicting no change gives 0.44. That supports a large change's direction, and not its size. The other quantities are unchecked. No measured shift was compared for Pr. Measured with Sr alone, in other stacks: the most negative of five caps of unknown dose (Kirsch et al., Applied Physics Letters, 2008), whose shifts were 0.25 to 0.6 V in size (Sivasubramani et al., VLSI Symposium 2007).", "limits": "There is no silicon channel, gate metal or fixed charge, and the layer was put at the interface by hand. The potentials have no explicit long-range electrostatics. PET-MAD's energies favour large dipoles more than r²SCAN's do, so it probably exaggerates differences between layers. The slab's free faces can set its gap. The melt's height is fixed by an assumed volume for each oxide, which the added thickness mostly repeats.", "note": "This is one small glass. Its step scatters from glass to glass by 0.6 to 1.2 V, depending on the layer, so only the mean of many is a prediction. A state's shares are as our DFT code divides it among the atoms, and another division would give other shares.", "caution": "Some of these results are doubtful; see the notes after them.", "zero_of_the_shifts": "The blank only adds HfO₂ to HfO₂, which should shift nothing, yet its vacuum step lies 0.26 ± 0.05 V from that of the stack with no layer, for an unknown cause. So the zero of these shifts is unsure by about that much, and those from the blank were mostly more negative than the measured ones.", "threshold_shift_of_all_cells_V": {"mean": -0.888, "standard_error": 0.077, "cells": 127, "mean_from_the_stack_with_no_layer": -0.621}, "r2SCAN": {"vacuum_step_hafnia_less_silica_eV": -1.105, "slab_gap_eV": 4.129, "highest_filled_state_shares": {"O": 0.94, "Si": 0.01, "Hf": 0.0, "Sr": 0.04, "Pr": 0.01}, "lowest_empty_state_shares": {"O": 0.4, "Si": 0.0, "Hf": 0.6, "Sr": 0.0, "Pr": 0.0}, "threshold_shift_V": -0.512, "largest_force_left_eV_per_angstrom": 0.093, "dopants": {"Pr": {"effective_coordination_number": 5.37, "oxygen_bond_angstrom": 2.422, "share_of_its_oxygens_on_Si": 0.82, "share_of_its_oxygens_on_Hf": 0.09}, "Sr": {"effective_coordination_number": 5.07, "oxygen_bond_angstrom": 2.521, "share_of_its_oxygens_on_Si": 0.64, "share_of_its_oxygens_on_Hf": 0.43}}, "Si_O_Si_bridges": 40, "oxygens_on_one_Si": 16, "O_O_bonds": 0}, "structure_from_the_learned_potentials": {"cell_angstrom": [10.5, 10.5, 29.0], "elements": "O O O O Si O Si O O O O O Si O O Si Si Si O Si Si O O O Si O Si O O Si O O O Si O O O O O Si Si O O Si O O O O O Si Si O O O O O O Si Si O Si O O O Si Si O O Si O O Si O O Hf Hf O O O O O O O O O Hf Hf O Hf O Hf Hf Hf Hf O O Hf O Hf O O O O O O O O Hf Hf O Hf Hf Hf O O O Hf O O O O O O Hf O Hf O O O O O O Hf Hf O O O Hf O O O O Hf Hf O O Sr O O Sr Sr O Sr O O Pr O Pr Sr Sr O", "tags": "10110000110111101011100100001110110111110001000101110100000011100101001011211212112221121211122221221211121222221122222121121111121221211112221211111111111111111", "positions_angstrom": [[9.69, 6.532, 10.284], [8.443, 6.073, 7.806], [7.414, 10.165, 13.664], [4.24, 5.469, 10.72], [9.724, 2.888, 8.287], [2.887, 0.908, 7.992], [4.263, 3.494, 6.959], [10.034, 6.24, 5.796], [0.258, 9.756, 10.108], [2.591, 10.255, 11.099], [4.219, 4.968, 6.293], [0.632, 7.485, 12.17], [3.611, 1.791, 9.198], [8.897, 0.198, 11.632], [0.413, 4.852, 12.081], [7.697, 0.242, 5.817], [2.18, 1.195, 11.685], [8.454, 5.959, 6.173], [1.114, 8.544, 14.596], [7.803, 0.892, 12.698], [5.036, 3.717, 15.468], [3.634, 6.554, 8.154], [2.22, 6.694, 5.99], [2.513, 1.517, 13.206], [1.938, 1.7, 6.905], [7.77, 4.581, 5.582], [6.352, 8.117, 6.076], [4.83, 7.526, 5.932], [6.869, 9.784, 9.892], [5.834, 0.232, 10.689], [8.243, 3.595, 18.173], [3.028, 2.708, 6.203], [8.889, 8.699, 8.854], [8.838, 5.469, 9.282], [8.655, 2.882, 7.1], [9.403, 1.705, 9.435], [4.566, 3.831, 13.905], [8.217, 2.274, 13.373], [2.92, 2.216, 10.624], [10.019, 0.69, 10.556], [7.491, 9.409, 8.46], [9.236, 10.458, 5.373], [0.541, 7.594, 7.891], [1.754, 7.691, 13.394], [6.641, 9.567, 5.344], [3.904, 3.24, 8.552], [10.012, 4.357, 8.922], [1.801, 6.165, 10.133], [6.643, 8.289, 7.659], [3.395, 6.445, 9.794], [0.904, 3.353, 16.677], [5.046, 9.708, 11.666], [7.672, 0.173, 7.451], [3.621, 8.022, 10.23], [0.144, 10.117, 7.658], [0.609, 8.67, 5.49], [5.844, 3.1, 6.788], [0.024, 8.908, 8.739], [0.727, 7.261, 6.29], [7.322, 1.73, 5.265], [0.547, 6.141, 11.148], [0.61, 1.481, 11.429], [7.612, 4.945, 10.105], [1.306, 0.767, 5.733], [0.179, 10.134, 6.028], [3.584, 9.044, 11.446], [0.671, 2.4, 7.706], [2.267, 3.029, 17.544], [3.73, 6.478, 6.557], [7.495, 7.1, 5.53], [4.95, 0.974, 9.577], [7.357, 3.101, 6.171], [7.687, 1.827, 19.829], [9.036, 5.651, 16.223], [7.561, 7.182, 23.307], [1.318, 3.69, 19.622], [10.271, 2.208, 16.649], [8.708, 1.933, 23.735], [7.735, 8.976, 19.977], [9.035, 3.684, 21.922], [5.092, 3.68, 18.364], [10.462, 8.873, 20.146], [3.458, 5.429, 23.733], [1.061, 3.68, 21.729], [1.022, 8.932, 23.688], [1.43, 0.155, 19.574], [9.171, 8.918, 18.584], [8.71, 8.931, 23.735], [9.141, 1.723, 18.314], [6.309, 3.685, 21.722], [3.968, 8.946, 18.065], [3.971, 1.895, 18.269], [4.103, 5.544, 18.257], [7.561, 3.682, 23.309], [3.464, 8.936, 23.732], [6.268, 8.934, 23.676], [4.9, 8.935, 22.202], [4.588, 2.239, 16.135], [10.152, 8.933, 22.213], [3.463, 1.933, 23.731], [0.394, 4.45, 17.822], [3.78, 3.682, 21.914], [10.414, 2.051, 19.894], [2.498, 1.962, 19.804], [2.712, 0.188, 17.876], [3.784, 7.183, 21.922], [5.166, 1.844, 20.07], [4.9, 1.934, 22.202], [7.564, 0.181, 23.308], [1.019, 1.934, 23.69], [10.152, 1.934, 22.214], [2.314, 3.681, 23.312], [6.518, 0.165, 19.638], [2.459, 8.911, 19.69], [9.033, 7.186, 21.917], [6.263, 5.433, 23.679], [2.314, 7.182, 23.313], [6.31, 7.181, 21.72], [1.062, 7.185, 21.728], [5.168, 5.584, 20.06], [3.783, 0.185, 21.915], [2.524, 5.297, 19.59], [5.254, 0.26, 18.073], [2.318, 0.182, 23.314], [7.932, 0.079, 17.881], [6.553, 7.224, 19.625], [7.651, 5.468, 19.726], [10.452, 0.012, 18.21], [4.34, 5.026, 16.275], [1.016, 5.437, 23.68], [5.308, 7.166, 17.981], [8.706, 5.435, 23.732], [4.897, 5.432, 22.204], [6.665, 3.638, 19.63], [6.268, 1.935, 23.676], [2.729, 7.15, 17.89], [10.446, 5.415, 20.066], [9.104, 5.533, 18.222], [5.171, 8.923, 19.953], [9.036, 0.182, 21.922], [1.062, 0.182, 21.733], [6.311, 0.182, 21.722], [1.381, 7.156, 19.598], [10.148, 5.436, 22.208], [6.641, 3.988, 15.52], [6.56, 1.316, 11.642], [6.083, 4.401, 11.745], [10.477, 7.298, 18.138], [7.668, 6.081, 13.476], [6.204, 0.342, 15.763], [2.457, 10.493, 15.227], [7.923, 7.35, 18.0], [1.11, 6.511, 16.059], [1.066, 4.015, 15.227], [3.094, 8.469, 12.865], [2.388, 4.08, 13.158], [2.242, 6.257, 13.916], [8.802, 4.299, 14.337], [6.558, 6.471, 15.755], [8.471, 8.051, 12.228], [4.333, 9.208, 16.134]]}, "structure_after_r2SCAN": {"cell_angstrom": [10.5, 10.5, 29.0], "elements": "O O O O Si O Si O O O O O Si O O Si Si Si O Si Si O O O Si O Si O O Si O O O Si O O O O O Si Si O O Si O O O O O Si Si O O O O O O Si Si O Si O O O Si Si O O Si O O Si O O Hf Hf O O O O O O O O O Hf Hf O Hf O Hf Hf Hf Hf O O Hf O Hf O O O O O O O O Hf Hf O Hf Hf Hf O O O Hf O O O O O O Hf O Hf O O O O O O Hf Hf O O O Hf O O O O Hf Hf O O Sr O O Sr Sr O Sr O O Pr O Pr Sr Sr O", "tags": "10110000110111101011100100001110110111110001000101110100000011100101001011211212112221121211122221221211121222221122222121121111121221211112221211111111111111111", "positions_angstrom": [[9.621, 6.506, 10.211], [8.443, 6.073, 7.806], [7.55, 9.995, 13.423], [4.16, 5.407, 10.732], [9.724, 2.888, 8.287], [2.887, 0.908, 7.992], [4.263, 3.494, 6.959], [10.034, 6.24, 5.796], [0.353, 9.737, 10.079], [2.713, 10.414, 10.762], [4.219, 4.968, 6.293], [0.541, 7.553, 12.0], [3.616, 1.797, 9.192], [8.968, 0.152, 11.483], [0.3, 4.871, 12.036], [7.697, 0.242, 5.817], [2.228, 1.231, 11.578], [8.454, 5.959, 6.173], [1.1, 8.402, 14.524], [7.939, 0.819, 12.592], [5.287, 3.798, 15.069], [3.634, 6.554, 8.154], [2.22, 6.694, 5.99], [2.616, 1.519, 13.073], [1.938, 1.7, 6.905], [7.77, 4.581, 5.582], [6.352, 8.117, 6.076], [4.83, 7.526, 5.932], [6.838, 9.767, 9.878], [5.858, 0.266, 10.686], [8.705, 3.576, 17.678], [3.028, 2.708, 6.203], [8.889, 8.727, 8.906], [8.804, 5.418, 9.243], [8.655, 2.882, 7.1], [9.415, 1.692, 9.396], [4.65, 3.832, 13.567], [8.425, 2.108, 13.364], [2.899, 2.354, 10.57], [10.093, 0.679, 10.468], [7.491, 9.409, 8.46], [9.236, 10.458, 5.373], [0.541, 7.594, 7.891], [1.692, 7.775, 13.179], [6.641, 9.567, 5.344], [3.904, 3.24, 8.552], [10.012, 4.357, 8.922], [1.761, 6.081, 10.116], [6.643, 8.289, 7.659], [3.351, 6.413, 9.787], [1.359, 3.327, 16.192], [5.029, 9.739, 11.628], [7.672, 0.173, 7.451], [3.571, 7.971, 10.272], [0.144, 10.117, 7.658], [0.609, 8.67, 5.49], [5.844, 3.1, 6.788], [0.024, 8.908, 8.739], [0.727, 7.261, 6.29], [7.322, 1.73, 5.265], [0.462, 6.15, 11.089], [0.651, 1.484, 11.358], [7.571, 4.798, 9.962], [1.306, 0.767, 5.733], [0.179, 10.134, 6.028], [3.552, 9.156, 11.326], [0.671, 2.4, 7.706], [2.687, 2.994, 17.106], [3.73, 6.478, 6.557], [7.495, 7.1, 5.53], [4.983, 1.045, 9.592], [7.357, 3.101, 6.171], [8.203, 1.824, 19.367], [9.437, 5.6, 15.75], [8.075, 7.204, 22.836], [1.785, 3.701, 19.143], [10.752, 2.163, 16.147], [9.223, 1.954, 23.264], [8.244, 8.985, 19.493], [9.549, 3.706, 21.451], [5.584, 3.736, 17.924], [10.939, 8.888, 19.658], [3.973, 5.451, 23.262], [1.575, 3.702, 21.258], [1.536, 8.954, 23.217], [1.891, 0.209, 19.114], [9.662, 8.917, 18.078], [9.224, 8.952, 23.264], [9.61, 1.708, 17.819], [6.824, 3.706, 21.252], [4.402, 8.973, 17.668], [4.441, 1.936, 17.843], [4.58, 5.59, 17.869], [8.075, 3.704, 22.838], [3.979, 8.958, 23.261], [6.783, 8.956, 23.206], [5.415, 8.956, 21.731], [4.996, 2.317, 15.776], [10.667, 8.955, 21.742], [3.978, 1.955, 23.26], [0.84, 4.431, 17.332], [4.294, 3.704, 21.443], [10.911, 2.037, 19.394], [2.998, 2.013, 19.39], [3.17, 0.247, 17.484], [4.299, 7.205, 21.451], [5.692, 1.883, 19.6], [5.414, 1.956, 21.731], [8.078, 0.203, 22.838], [1.534, 1.956, 23.219], [10.666, 1.956, 21.743], [2.828, 3.703, 22.841], [7.02, 0.171, 19.169], [2.926, 8.958, 19.26], [9.547, 7.208, 21.446], [6.778, 5.455, 23.208], [2.828, 7.204, 22.842], [6.825, 7.203, 21.25], [1.577, 7.207, 21.257], [5.665, 5.631, 19.622], [4.298, 0.207, 21.444], [2.992, 5.296, 19.138], [5.697, 0.27, 17.644], [2.833, 0.204, 22.843], [8.396, 0.083, 17.416], [7.052, 7.25, 19.157], [8.131, 5.473, 19.231], [10.948, 0.002, 17.696], [4.581, 5.075, 15.894], [1.53, 5.459, 23.21], [5.783, 7.209, 17.528], [9.221, 5.457, 23.261], [5.412, 5.454, 21.733], [7.169, 3.629, 19.16], [6.782, 1.957, 23.205], [3.206, 7.186, 17.519], [10.927, 5.425, 19.594], [9.572, 5.533, 17.739], [5.678, 8.942, 19.515], [9.551, 0.204, 21.452], [1.577, 0.204, 21.262], [6.826, 0.204, 21.252], [1.842, 7.184, 19.147], [10.662, 5.458, 21.737], [6.864, 4.154, 14.933], [6.651, 1.302, 11.627], [6.237, 4.591, 11.809], [10.959, 7.274, 17.665], [7.877, 6.095, 13.058], [6.413, 0.348, 15.351], [2.469, 10.444, 15.032], [8.404, 7.356, 17.516], [1.748, 6.352, 15.717], [1.518, 4.013, 14.757], [2.854, 8.85, 12.741], [2.647, 4.186, 12.578], [2.416, 6.36, 13.375], [9.171, 4.31, 13.88], [7.052, 6.558, 15.351], [8.457, 8.13, 11.912], [4.566, 9.223, 15.729]]}, "notes_on_the_results": {"known_limit": "Where our DFT code holds a lanthanide's 4f shell in the core, it uses pslibrary's PAW files with an added f projector. That projector was set by agreement with VASP, so a repeat in VASP isn't wholly independent. "}, "run_times": ["melt and quench of 2 cells with the learned potential PET-MAD, 64 runs (161 atoms): 2,069 to 5,123 s each on 4 vCPUs (AMD EPYC, Intel Xeon).", "r²SCAN relaxation in our DFT code, 127 runs (161 atoms): 134 to 1,292 s each on 16 vCPUs (AMD EPYC, Intel Xeon).", "HSE06 single point in our DFT code, 4 runs (161 atoms): 418 to 782 s each on 16 vCPUs (AMD EPYC, Intel Xeon)."]}